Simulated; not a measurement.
{"material": "amorphous Ti₀.₆Ca₀.₄O₁.₁₆N₀.₂₉ on GaN", "family": "amorphous insulators on GaN and silicon carbide", "design": {"channel": "GaN", "host": "Ti", "guest": "Ca", "share": 0.4, "nitrogen": 0.2}, "what": "one periodic stack of amorphous Ti₀.₆Ca₀.₄O₁.₁₆N₀.₂₉ and GaN(0001), with two interfaces", "formula": "Ca19Ga120Ti28H18N136O60", "method": "Quenched from the melt with the learned potential PET-MAD, and partly relaxed in r²SCAN with the channel's inner planes held. The barriers use this stack's line-up, HSE06 edges for the channel, and dielectric-dependent PBE0 edges for the vibrating glass. The channel is two mirrored halves, whose backs are capped with hydrogen and face each other across a gap.", "check_against_measurements": {"summary": "Barriers for holes were compared with 18 photoemission values from three groups, mostly of simple oxides on GaN. A change of insulator within one group's values was 0.63 eV off, against 1.03 eV for predicting no change, but among the metal oxides alone it was hardly better than predicting no change. Barriers for electrons failed the same check (1.6 eV off, no better than no change), and oxynitrides, the interface's own dipole and the other properties are unchecked.", "properties": {"barrier for holes": {"bar": "missed, with an error in a change of 0.63 eV, where 0.5 was allowed and predicting no change gives 1.03", "least_change_taken_as_resolved": "0.65 eV"}}, "failed": {"barrier for electrons": "an error in a change of 1.63 eV, against a bar of 0.50 and 1.60 for predicting no change"}}, "known_limit": "Against 12 measured cases on GaN and SiC, ten of this method's conduction edges were within about 0.8 eV, as often high as low. MgO's was about 3 eV too low, and that of an oxide of Al and Ti 1.5 eV too high. So a change in the barrier for electrons between insulators was no better than predicting none.", "caveats": ["By our own rule, a cell is partly crystallised if its cations' strongest Bragg peak is over half a perfect crystal's. Glassy ones have 0.15 to 0.4 of it, and some lie between.", "The hybrid's gaps of these glasses can miss those of real films by about 2 eV either way. Silica's is 9.9 eV against a measured 8.9 (Afanas'ev and Stesmans, 2000), and MgO's barriers on GaN are 2.3 eV for holes and 0.1 for electrons, against a measured 1.2 and 2.8 (Supardan and colleagues, 2019)."], "against_photoemission": "This very pair wasn't compared. In the check's TiO₂ on GaN, the insulator's conduction edge over the channel's valence edge is 0.53 eV above one group's measured value, and the barrier for holes is 0.34 eV above one group's measured value. Nitrogen moves the valence edge, and this design may miss by another amount.", "quench_ps": 13.8, "partly_crystallised": false, "strongest_bragg_peak_of_the_cations": 0.194, "barriers_ev": {"electrons": 0.98, "holes": -0.038}, "r2scan_gap_at_one_k_point_ev": 1.511, "largest_force_left_ev_angstrom": 0.111, "structure_from_learned_potential": {"lattice_angstrom": [[9.567, 5.524, 0.0], [-9.567, 5.524, 0.0], [0.0, 0.0, 46.975]], "sites_fractional": [["Ga", 0.9971, 0.4998, 0.5976], ["Ga", 0.1631, 0.8303, 0.5957], ["Ga", 0.003, 0.0045, 0.5958], ["Ga", 0.1682, 0.3377, 0.5966], ["Ga", 0.3302, 0.6642, 0.598], ["Ga", 0.331, 0.1645, 0.5989], ["Ga", 0.5031, 0.5015, 0.5946], ["Ga", 0.6686, 0.8353, 0.5976], ["Ga", 0.5011, 0.0009, 0.5894], ["Ga", 0.6638, 0.3329, 0.6012], ["Ga", 0.8328, 0.668, 0.5986], ["Ga", 0.8377, 0.1721, 0.6013], ["N", 0.1666, 0.6657, 0.5832], ["N", 0.3325, 0.9993, 0.5837], ["N", 0.1693, 0.1702, 0.5833], ["N", 0.3351, 0.5024, 0.5826], ["N", 0.4997, 0.8323, 0.584], ["N", 0.4974, 0.3288, 0.5842], ["N", 0.6697, 0.6705, 0.5829], ["N", 0.8338, 0.0061, 0.5842], ["N", 0.6695, 0.1687, 0.5849], ["N", 0.828, 0.4984, 0.5845], ["N", 0.9996, 0.8348, 0.5829], ["N", 0.9989, 0.3339, 0.5836], ["Ga", 0.1665, 0.6657, 0.542], ["Ga", 0.3313, 0.0003, 0.5412], ["Ga", 0.1672, 0.1675, 0.542], ["Ga", 0.3332, 0.5, 0.5416], ["Ga", 0.5, 0.8308, 0.5414], ["Ga", 0.5, 0.3321, 0.5426], ["Ga", 0.668, 0.6675, 0.5418], ["Ga", 0.8335, 0.0018, 0.5426], ["Ga", 0.6705, 0.1701, 0.5422], ["Ga", 0.8324, 0.5, 0.5429], ["Ga", 0.9989, 0.8329, 0.5418], ["Ga", 0.9996, 0.3331, 0.5424], ["N", 0.0, 0.5, 0.5284], ["N", 0.1667, 0.8333, 0.5284], ["N", 0.0, 0.0, 0.5284], ["N", 0.1667, 0.3333, 0.5284], ["N", 0.3333, 0.6667, 0.5284], ["N", 0.3333, 0.1667, 0.5284], ["N", 0.5, 0.5, 0.5284], ["N", 0.6667, 0.8333, 0.5284], ["N", 0.5, 0.0, 0.5284], ["N", 0.6667, 0.3333, 0.5284], ["N", 0.8333, 0.6667, 0.5284], ["N", 0.8333, 0.1667, 0.5284], ["Ga", 0.0, 0.5, 0.4867], ["Ga", 0.1667, 0.8333, 0.4867], ["Ga", 0.0, 0.0, 0.4867], ["Ga", 0.1667, 0.3333, 0.4867], ["Ga", 0.3333, 0.6667, 0.4867], ["Ga", 0.3333, 0.1667, 0.4867], ["Ga", 0.5, 0.5, 0.4867], ["Ga", 0.6667, 0.8333, 0.4867], ["Ga", 0.5, 0.0, 0.4867], ["Ga", 0.6667, 0.3333, 0.4867], ["Ga", 0.8333, 0.6667, 0.4867], ["Ga", 0.8333, 0.1667, 0.4867], ["N", 0.1667, 0.6667, 0.4731], ["N", 0.3333, 1.0, 0.4731], ["N", 0.1667, 0.1667, 0.4731], ["N", 0.3333, 0.5, 0.4731], ["N", 0.5, 0.8333, 0.4731], ["N", 0.5, 0.3333, 0.4731], ["N", 0.6667, 0.6667, 0.4731], ["N", 0.8333, 1.0, 0.4731], ["N", 0.6667, 0.1667, 0.4731], ["N", 0.8333, 0.5, 0.4731], ["N", 0.0, 0.8333, 0.4731], ["N", 1.0, 0.3333, 0.4731], ["Ga", 0.1667, 0.6667, 0.4314], ["Ga", 0.3333, 1.0, 0.4314], ["Ga", 0.1667, 0.1667, 0.4314], ["Ga", 0.3333, 0.5, 0.4314], ["Ga", 0.5, 0.8333, 0.4314], ["Ga", 0.5, 0.3333, 0.4314], ["Ga", 0.6667, 0.6667, 0.4314], ["Ga", 0.8333, 1.0, 0.4314], ["Ga", 0.6667, 0.1667, 0.4314], ["Ga", 0.8333, 0.5, 0.4314], ["Ga", 0.0, 0.8333, 0.4314], ["Ga", 1.0, 0.3333, 0.4314], ["N", 0.0, 0.5, 0.4178], ["N", 0.1667, 0.8333, 0.4178], ["N", 0.0, 0.0, 0.4178], ["N", 0.1667, 0.3333, 0.4178], ["N", 0.3333, 0.6667, 0.4178], ["N", 0.3333, 0.1667, 0.4178], ["N", 0.5, 0.5, 0.4178], ["N", 0.6667, 0.8333, 0.4178], ["N", 0.5, 0.0, 0.4178], ["N", 0.6667, 0.3333, 0.4178], ["N", 0.8333, 0.6667, 0.4178], ["N", 0.8333, 0.1667, 0.4178], ["Ga", 0.0, 0.5, 0.3761], ["Ga", 0.1667, 0.8333, 0.3761], ["Ga", 0.0, 0.0, 0.3761], ["Ga", 0.1667, 0.3333, 0.3761], ["Ga", 0.3333, 0.6667, 0.3761], ["Ga", 0.3333, 0.1667, 0.3761], ["Ga", 0.5, 0.5, 0.3761], ["Ga", 0.6667, 0.8333, 0.3761], ["Ga", 0.5, 0.0, 0.3761], ["Ga", 0.6667, 0.3333, 0.3761], ["Ga", 0.8333, 0.6667, 0.3761], ["Ga", 0.8333, 0.1667, 0.3761], ["N", 0.1667, 0.6667, 0.3625], ["N", 0.3333, 1.0, 0.3625], ["N", 0.1667, 0.1667, 0.3625], ["N", 0.3333, 0.5, 0.3625], ["N", 0.5, 0.8333, 0.3625], ["N", 0.5, 0.3333, 0.3625], ["N", 0.6667, 0.6667, 0.3625], ["N", 0.8333, 1.0, 0.3625], ["N", 0.6667, 0.1667, 0.3625], ["N", 0.8333, 0.5, 0.3625], ["N", 0.0, 0.8333, 0.3625], ["N", 1.0, 0.3333, 0.3625], ["H", 0.3333, 1.0, 0.3408], ["H", 0.1667, 0.1667, 0.3408], ["H", 0.3333, 0.5, 0.3408], ["H", 0.5, 0.8333, 0.3408], ["H", 0.6667, 0.6667, 0.3408], ["H", 0.6667, 0.1667, 0.3408], ["H", 0.8333, 0.5, 0.3408], ["H", 0.0, 0.8333, 0.3408], ["H", 1.0, 0.3333, 0.3408], ["Ga", 0.0019, 0.5103, 0.0003], ["Ga", 0.1675, 0.8371, 0.9994], ["Ga", 0.0003, 0.0013, 0.0002], ["Ga", 0.1617, 0.3315, 0.0005], ["Ga", 0.3314, 0.6697, 0.0002], ["Ga", 0.3393, 0.1699, 0.0035], ["Ga", 0.496, 0.502, 0.9984], ["Ga", 0.6656, 0.8339, 0.0006], ["Ga", 0.4993, 0.0029, 0.0007], ["Ga", 0.6738, 0.346, 0.0014], ["Ga", 0.8364, 0.6761, 0.0051], ["Ga", 0.8313, 0.1699, 0.0009], ["N", 0.1683, 0.6717, 0.0143], ["N", 0.3349, 0.0012, 0.015], ["N", 0.1675, 0.1683, 0.0135], ["N", 0.3291, 0.4993, 0.0134], ["N", 0.501, 0.8352, 0.0142], ["N", 0.5051, 0.3417, 0.0144], ["N", 0.661, 0.6663, 0.0141], ["N", 0.8326, 0.002, 0.0135], ["N", 0.6667, 0.1739, 0.013], ["N", 0.8363, 0.5071, 0.0155], ["N", 0.0054, 0.8422, 0.0156], ["N", 0.9985, 0.339, 0.0133], ["Ga", 0.1671, 0.6676, 0.0553], ["Ga", 0.3333, 0.999, 0.0558], ["Ga", 0.1664, 0.1667, 0.0554], ["Ga", 0.3331, 0.5001, 0.055], ["Ga", 0.4999, 0.8332, 0.0554], ["Ga", 0.5014, 0.3354, 0.0557], ["Ga", 0.6646, 0.6661, 0.0556], ["Ga", 0.8332, 0.9998, 0.0553], ["Ga", 0.6663, 0.1674, 0.0552], ["Ga", 0.834, 0.5003, 0.0564], ["Ga", 0.0023, 0.8355, 0.0562], ["Ga", 0.0002, 0.3347, 0.0552], ["N", 0.0, 0.5, 0.0689], ["N", 0.1667, 0.8333, 0.0689], ["N", 0.0, 0.0, 0.0689], ["N", 0.1667, 0.3333, 0.0689], ["N", 0.3333, 0.6667, 0.0689], ["N", 0.3333, 0.1667, 0.0689], ["N", 0.5, 0.5, 0.0689], ["N", 0.6667, 0.8333, 0.0689], ["N", 0.5, 0.0, 0.0689], ["N", 0.6667, 0.3333, 0.0689], ["N", 0.8333, 0.6667, 0.0689], ["N", 0.8333, 0.1667, 0.0689], ["Ga", 0.0, 0.5, 0.1106], ["Ga", 0.1667, 0.8333, 0.1106], ["Ga", 0.0, 0.0, 0.1106], ["Ga", 0.1667, 0.3333, 0.1106], ["Ga", 0.3333, 0.6667, 0.1106], ["Ga", 0.3333, 0.1667, 0.1106], ["Ga", 0.5, 0.5, 0.1106], ["Ga", 0.6667, 0.8333, 0.1106], ["Ga", 0.5, 0.0, 0.1106], ["Ga", 0.6667, 0.3333, 0.1106], ["Ga", 0.8333, 0.6667, 0.1106], ["Ga", 0.8333, 0.1667, 0.1106], ["N", 0.1667, 0.6667, 0.1242], ["N", 0.3333, 1.0, 0.1242], ["N", 0.1667, 0.1667, 0.1242], ["N", 0.3333, 0.5, 0.1242], ["N", 0.5, 0.8333, 0.1242], ["N", 0.5, 0.3333, 0.1242], ["N", 0.6667, 0.6667, 0.1242], ["N", 0.8333, 1.0, 0.1242], ["N", 0.6667, 0.1667, 0.1242], ["N", 0.8333, 0.5, 0.1242], ["N", 0.0, 0.8333, 0.1242], ["N", 1.0, 0.3333, 0.1242], ["Ga", 0.1667, 0.6667, 0.1659], ["Ga", 0.3333, 1.0, 0.1659], ["Ga", 0.1667, 0.1667, 0.1659], ["Ga", 0.3333, 0.5, 0.1659], ["Ga", 0.5, 0.8333, 0.1659], ["Ga", 0.5, 0.3333, 0.1659], ["Ga", 0.6667, 0.6667, 0.1659], ["Ga", 0.8333, 1.0, 0.1659], ["Ga", 0.6667, 0.1667, 0.1659], ["Ga", 0.8333, 0.5, 0.1659], ["Ga", 0.0, 0.8333, 0.1659], ["Ga", 1.0, 0.3333, 0.1659], ["N", 0.0, 0.5, 0.1795], ["N", 0.1667, 0.8333, 0.1795], ["N", 0.0, 0.0, 0.1795], ["N", 0.1667, 0.3333, 0.1795], ["N", 0.3333, 0.6667, 0.1795], ["N", 0.3333, 0.1667, 0.1795], ["N", 0.5, 0.5, 0.1795], ["N", 0.6667, 0.8333, 0.1795], ["N", 0.5, 0.0, 0.1795], ["N", 0.6667, 0.3333, 0.1795], ["N", 0.8333, 0.6667, 0.1795], ["N", 0.8333, 0.1667, 0.1795], ["Ga", 0.0, 0.5, 0.2212], ["Ga", 0.1667, 0.8333, 0.2212], ["Ga", 0.0, 0.0, 0.2212], ["Ga", 0.1667, 0.3333, 0.2212], ["Ga", 0.3333, 0.6667, 0.2212], ["Ga", 0.3333, 0.1667, 0.2212], ["Ga", 0.5, 0.5, 0.2212], ["Ga", 0.6667, 0.8333, 0.2212], ["Ga", 0.5, 0.0, 0.2212], ["Ga", 0.6667, 0.3333, 0.2212], ["Ga", 0.8333, 0.6667, 0.2212], ["Ga", 0.8333, 0.1667, 0.2212], ["N", 0.1667, 0.6667, 0.2348], ["N", 0.3333, 1.0, 0.2348], ["N", 0.1667, 0.1667, 0.2348], ["N", 0.3333, 0.5, 0.2348], ["N", 0.5, 0.8333, 0.2348], ["N", 0.5, 0.3333, 0.2348], ["N", 0.6667, 0.6667, 0.2348], ["N", 0.8333, 1.0, 0.2348], ["N", 0.6667, 0.1667, 0.2348], ["N", 0.8333, 0.5, 0.2348], ["N", 0.0, 0.8333, 0.2348], ["N", 1.0, 0.3333, 0.2348], ["H", 0.3333, 1.0, 0.2565], ["H", 0.1667, 0.1667, 0.2565], ["H", 0.3333, 0.5, 0.2565], ["H", 0.5, 0.8333, 0.2565], ["H", 0.6667, 0.6667, 0.2565], ["H", 0.6667, 0.1667, 0.2565], ["H", 0.8333, 0.5, 0.2565], ["H", 0.0, 0.8333, 0.2565], ["H", 1.0, 0.3333, 0.2565], ["O", 0.6298, 0.5825, 0.8695], ["Ti", 0.8904, 0.1221, 0.8765], ["N", 0.9318, 0.7425, 0.8551], ["Ti", 0.025, 0.0739, 0.7056], ["N", 0.4606, 0.4701, 0.9578], ["O", 0.8464, 0.5534, 0.6886], ["N", 0.7985, 0.7009, 0.9163], ["O", 0.448, 0.6095, 0.6847], ["O", 0.2019, 0.2867, 0.8065], ["Ti", 0.7249, 0.8713, 0.7136], ["Ti", 0.2217, 0.9391, 0.6654], ["O", 0.7051, 0.6063, 0.8082], ["N", 0.3359, 0.666, 0.9598], ["N", 0.9332, 0.712, 0.7459], ["O", 0.6538, 0.9012, 0.8208], ["O", 0.1513, 0.813, 0.6349], ["Ti", 0.1167, 0.619, 0.7129], ["O", 0.6349, 0.306, 0.639], ["O", 0.2849, 0.118, 0.6372], ["O", 0.7316, 0.4454, 0.7618], ["Ti", 0.3108, 0.4761, 0.7975], ["Ca", 0.9968, 0.4435, 0.8817], ["Ti", 0.3045, 0.4889, 0.9454], ["O", 0.5112, 0.9838, 0.9623], ["Ca", 0.3271, 0.7291, 0.829], ["O", 0.2361, 0.204, 0.868], ["Ti", 0.8206, 0.839, 0.939], ["Ca", 0.3741, 0.0169, 0.7882], ["Ti", 0.8536, 0.5747, 0.9439], ["Ca", 0.1191, 0.9574, 0.8658], ["Ti", 0.2027, 0.2106, 0.6578], ["N", 0.0274, 0.5064, 0.7471], ["Ca", 0.0747, 0.1294, 0.773], ["O", 0.4839, 0.2793, 0.9113], ["Ca", 0.6379, 0.1541, 0.6685], ["O", 0.6271, 0.1324, 0.8071], ["Ca", 0.7182, 0.0286, 0.7738], ["O", 0.8628, 0.0023, 0.9157], ["O", 0.0228, 0.1903, 0.681], ["O", 0.1709, 0.0545, 0.6882], ["O", 0.1721, 0.513, 0.8045], ["O", 0.7257, 0.1837, 0.7399], ["Ti", 0.847, 0.8573, 0.6503], ["Ti", 0.5089, 0.3352, 0.9469], ["O", 0.4371, 0.9454, 0.8481], ["O", 0.4416, 0.8423, 0.9114], ["O", 0.7099, 0.0885, 0.8722], ["O", 0.9859, 0.26, 0.9061], ["Ca", 0.1913, 0.74, 0.9256], ["N", 0.1793, 0.3546, 0.6372], ["O", 0.6441, 0.9409, 0.693], ["O", 0.5156, 0.5135, 0.6336], ["N", 0.0972, 0.7673, 0.6888], ["O", 0.6947, 0.405, 0.9609], ["Ca", 0.6581, 0.6254, 0.7605], ["Ca", 0.4597, 0.0389, 0.8931], ["O", 0.8491, 0.2087, 0.6406], ["Ca", 0.4227, 0.7931, 0.6772], ["O", 0.9221, 0.9104, 0.7874], ["O", 0.3799, 0.1781, 0.9653], ["O", 0.9371, 0.0129, 0.8595], ["Ca", 0.6653, 0.3489, 0.8075], ["Ti", 0.998, 0.3504, 0.8107], ["Ti", 0.564, 0.5368, 0.833], ["O", 0.6898, 0.8487, 0.6365], ["O", 0.1533, 0.2218, 0.7313], ["Ca", 0.3424, 0.1817, 0.719], ["O", 0.6625, 0.8227, 0.9595], ["Ti", 0.6397, 0.2823, 0.7389], ["N", 0.0832, 0.4602, 0.6916], ["Ca", 0.2883, 0.4597, 0.7153], ["Ca", 0.9519, 0.2851, 0.7285], ["O", 0.1427, 0.317, 0.9598], ["Ca", 0.8149, 0.8388, 0.8285], ["Ti", 0.3744, 0.5131, 0.6528], ["O", 0.0003, 0.0057, 0.6353], ["O", 0.2902, 0.4903, 0.9088], ["Ti", 0.6149, 0.0224, 0.8368], ["O", 0.3938, 0.9849, 0.6741], ["N", 0.4788, 0.347, 0.8328], ["O", 0.9855, 0.5533, 0.9628], ["O", 0.3939, 0.8221, 0.7839], ["N", 0.8859, 0.8839, 0.6908], ["O", 0.9367, 0.2218, 0.784], ["N", 0.4, 0.5473, 0.7642], ["Ti", 0.9298, 0.5566, 0.7678], ["O", 0.8269, 0.4771, 0.8575], ["O", 0.3504, 0.6598, 0.6366], ["Ti", 0.884, 0.713, 0.7069], ["O", 0.8763, 0.0309, 0.7332], ["O", 0.5782, 0.281, 0.7035], ["O", 0.1184, 0.6341, 0.853], ["O", 0.2365, 0.0415, 0.8226], ["O", 0.4205, 0.5787, 0.8285], ["O", 0.8534, 0.7163, 0.967], ["Ti", 0.9858, 0.648, 0.6555], ["Ti", 0.4186, 0.7286, 0.7546], ["N", 0.3046, 0.7, 0.7239], ["O", 0.1708, 0.8553, 0.9616], ["Ti", 0.4972, 0.832, 0.9453], ["O", 0.2326, 0.937, 0.9023], ["O", 0.9029, 0.4493, 0.8061], ["N", 0.3416, 0.3381, 0.679], ["O", 0.6156, 0.8198, 0.7491], ["O", 0.9635, 0.2788, 0.8472], ["O", 0.0422, 0.7157, 0.7974], ["Ti", 0.9647, 0.1654, 0.9399], ["Ca", 0.4096, 0.4028, 0.8862], ["O", 0.8432, 0.1753, 0.9617], ["Ti", 0.8133, 0.616, 0.8803], ["Ti", 0.2863, 0.2163, 0.8318], ["Ti", 0.0319, 0.8472, 0.7733], ["O", 0.9927, 0.0121, 0.9599], ["O", 0.4816, 0.2017, 0.7594], ["Ti", 0.9729, 0.6208, 0.8341], ["Ti", 0.0233, 0.3637, 0.6554], ["Ca", 0.6181, 0.4542, 0.6689], ["N", 0.0019, 0.507, 0.6376], ["Ca", 0.1982, 0.0349, 0.9386], ["N", 0.849, 0.691, 0.6394], ["O", 0.9339, 0.5716, 0.9095], ["O", 0.1844, 0.9971, 0.7603], ["O", 0.6997, 0.674, 0.7151]]}, "structure_after_r2scan": {"lattice_angstrom": [[9.567, 5.524, 0.0], [-9.567, 5.524, 0.0], [0.0, 0.0, 46.975]], "sites_fractional": [["Ga", 0.9976, 0.4971, 0.5968], ["Ga", 0.1625, 0.8279, 0.5951], ["Ga", 0.0022, 0.0009, 0.5957], ["Ga", 0.1678, 0.3342, 0.5969], ["Ga", 0.3304, 0.6613, 0.5984], ["Ga", 0.3306, 0.1623, 0.5985], ["Ga", 0.5027, 0.499, 0.5949], ["Ga", 0.6688, 0.8323, 0.5971], ["Ga", 0.5006, 0.9991, 0.59], ["Ga", 0.663, 0.3294, 0.6009], ["Ga", 0.8333, 0.6656, 0.5978], ["Ga", 0.837, 0.1689, 0.6005], ["N", 0.1676, 0.6639, 0.583], ["N", 0.3321, 0.9971, 0.5834], ["N", 0.1685, 0.1674, 0.5832], ["N", 0.3348, 0.4997, 0.5827], ["N", 0.4993, 0.8303, 0.5842], ["N", 0.4974, 0.327, 0.5841], ["N", 0.6687, 0.6671, 0.5827], ["N", 0.8338, 0.0033, 0.5839], ["N", 0.6694, 0.1661, 0.5845], ["N", 0.8281, 0.4956, 0.5841], ["N", 0.9997, 0.8329, 0.5823], ["N", 0.9992, 0.3309, 0.5833], ["Ga", 0.1668, 0.6655, 0.542], ["Ga", 0.3315, 0.0002, 0.5413], ["Ga", 0.167, 0.1673, 0.5421], ["Ga", 0.3331, 0.4996, 0.5419], ["Ga", 0.4998, 0.8307, 0.5417], ["Ga", 0.5, 0.3321, 0.5427], ["Ga", 0.6677, 0.6668, 0.5418], ["Ga", 0.8337, 0.0016, 0.5426], ["Ga", 0.6702, 0.1696, 0.5422], ["Ga", 0.8322, 0.4995, 0.5428], ["Ga", 0.999, 0.8329, 0.5416], ["Ga", 0.9999, 0.3327, 0.5423], ["N", 0.0, 0.5, 0.5284], ["N", 0.1667, 0.8333, 0.5284], ["N", 0.0, 0.0, 0.5284], ["N", 0.1667, 0.3333, 0.5284], ["N", 0.3333, 0.6667, 0.5284], ["N", 0.3333, 0.1667, 0.5284], ["N", 0.5, 0.5, 0.5284], ["N", 0.6667, 0.8333, 0.5284], ["N", 0.5, 0.0, 0.5284], ["N", 0.6667, 0.3333, 0.5284], ["N", 0.8333, 0.6667, 0.5284], ["N", 0.8333, 0.1667, 0.5284], ["Ga", 0.0, 0.5, 0.4867], ["Ga", 0.1667, 0.8333, 0.4867], ["Ga", 0.0, 0.0, 0.4867], ["Ga", 0.1667, 0.3333, 0.4867], ["Ga", 0.3333, 0.6667, 0.4867], ["Ga", 0.3333, 0.1667, 0.4867], ["Ga", 0.5, 0.5, 0.4867], ["Ga", 0.6667, 0.8333, 0.4867], ["Ga", 0.5, 0.0, 0.4867], ["Ga", 0.6667, 0.3333, 0.4867], ["Ga", 0.8333, 0.6667, 0.4867], ["Ga", 0.8333, 0.1667, 0.4867], ["N", 0.1667, 0.6667, 0.4731], ["N", 0.3333, 1.0, 0.4731], ["N", 0.1667, 0.1667, 0.4731], ["N", 0.3333, 0.5, 0.4731], ["N", 0.5, 0.8333, 0.4731], ["N", 0.5, 0.3333, 0.4731], ["N", 0.6667, 0.6667, 0.4731], ["N", 0.8333, 1.0, 0.4731], ["N", 0.6667, 0.1667, 0.4731], ["N", 0.8333, 0.5, 0.4731], ["N", 0.0, 0.8333, 0.4731], ["N", 1.0, 0.3333, 0.4731], ["Ga", 0.1667, 0.6667, 0.4314], ["Ga", 0.3333, 1.0, 0.4314], ["Ga", 0.1667, 0.1667, 0.4314], ["Ga", 0.3333, 0.5, 0.4314], ["Ga", 0.5, 0.8333, 0.4314], ["Ga", 0.5, 0.3333, 0.4314], ["Ga", 0.6667, 0.6667, 0.4314], ["Ga", 0.8333, 1.0, 0.4314], ["Ga", 0.6667, 0.1667, 0.4314], ["Ga", 0.8333, 0.5, 0.4314], ["Ga", 0.0, 0.8333, 0.4314], ["Ga", 1.0, 0.3333, 0.4314], ["N", 0.0, 0.5, 0.4178], ["N", 0.1667, 0.8333, 0.4178], ["N", 0.0, 0.0, 0.4178], ["N", 0.1667, 0.3333, 0.4178], ["N", 0.3333, 0.6667, 0.4178], ["N", 0.3333, 0.1667, 0.4178], ["N", 0.5, 0.5, 0.4178], ["N", 0.6667, 0.8333, 0.4178], ["N", 0.5, 0.0, 0.4178], ["N", 0.6667, 0.3333, 0.4178], ["N", 0.8333, 0.6667, 0.4178], ["N", 0.8333, 0.1667, 0.4178], ["Ga", 0.0, 0.5, 0.3761], ["Ga", 0.1667, 0.8333, 0.3761], ["Ga", 0.0, 0.0, 0.3761], ["Ga", 0.1667, 0.3333, 0.3761], ["Ga", 0.3333, 0.6667, 0.3761], ["Ga", 0.3333, 0.1667, 0.3761], ["Ga", 0.5, 0.5, 0.3761], ["Ga", 0.6667, 0.8333, 0.3761], ["Ga", 0.5, 0.0, 0.3761], ["Ga", 0.6667, 0.3333, 0.3761], ["Ga", 0.8333, 0.6667, 0.3761], ["Ga", 0.8333, 0.1667, 0.3761], ["N", 0.1667, 0.6667, 0.3625], ["N", 0.3333, 1.0, 0.3625], ["N", 0.1667, 0.1667, 0.3625], ["N", 0.3333, 0.5, 0.3625], ["N", 0.5, 0.8333, 0.3625], ["N", 0.5, 0.3333, 0.3625], ["N", 0.6667, 0.6667, 0.3625], ["N", 0.8333, 1.0, 0.3625], ["N", 0.6667, 0.1667, 0.3625], ["N", 0.8333, 0.5, 0.3625], ["N", 0.0, 0.8333, 0.3625], ["N", 1.0, 0.3333, 0.3625], ["H", 0.3333, 1.0, 0.3408], ["H", 0.1667, 0.1667, 0.3408], ["H", 0.3333, 0.5, 0.3408], ["H", 0.5, 0.8333, 0.3408], ["H", 0.6667, 0.6667, 0.3408], ["H", 0.6667, 0.1667, 0.3408], ["H", 0.8333, 0.5, 0.3408], ["H", 0.0, 0.8333, 0.3408], ["H", 1.0, 0.3333, 0.3408], ["Ga", 0.0016, 0.508, 0.9996], ["Ga", 0.1671, 0.8345, 0.9991], ["Ga", 0.0011, 0.9994, 0.9998], ["Ga", 0.1603, 0.3286, 0.0005], ["Ga", 0.3302, 0.6665, 0.0], ["Ga", 0.3374, 0.1668, 0.0036], ["Ga", 0.4952, 0.4987, 0.998], ["Ga", 0.6663, 0.8318, 0.0004], ["Ga", 0.4982, 0.0005, 0.9996], ["Ga", 0.6732, 0.3429, 0.001], ["Ga", 0.8362, 0.6738, 0.0049], ["Ga", 0.8312, 0.1672, 0.0], ["N", 0.1673, 0.6691, 0.0141], ["N", 0.3347, 0.9987, 0.0148], ["N", 0.1668, 0.1663, 0.0136], ["N", 0.3288, 0.4966, 0.0133], ["N", 0.501, 0.8336, 0.0136], ["N", 0.5047, 0.3388, 0.0142], ["N", 0.6609, 0.664, 0.0139], ["N", 0.8333, 0.0002, 0.0132], ["N", 0.6663, 0.1709, 0.0125], ["N", 0.836, 0.5048, 0.0151], ["N", 0.0051, 0.8401, 0.0154], ["N", 0.9973, 0.3365, 0.013], ["Ga", 0.1668, 0.6673, 0.0552], ["Ga", 0.3333, 0.9986, 0.0556], ["Ga", 0.1661, 0.1664, 0.0554], ["Ga", 0.333, 0.4997, 0.0549], ["Ga", 0.4999, 0.8332, 0.0551], ["Ga", 0.5014, 0.3353, 0.0555], ["Ga", 0.6644, 0.6658, 0.0555], ["Ga", 0.8334, 0.9997, 0.0551], ["Ga", 0.6661, 0.1669, 0.0549], ["Ga", 0.834, 0.5001, 0.0561], ["Ga", 0.0024, 0.8355, 0.056], ["Ga", 0.9998, 0.3344, 0.0549], ["N", 0.0, 0.5, 0.0689], ["N", 0.1667, 0.8333, 0.0689], ["N", 0.0, 0.0, 0.0689], ["N", 0.1667, 0.3333, 0.0689], ["N", 0.3333, 0.6667, 0.0689], ["N", 0.3333, 0.1667, 0.0689], ["N", 0.5, 0.5, 0.0689], ["N", 0.6667, 0.8333, 0.0689], ["N", 0.5, 0.0, 0.0689], ["N", 0.6667, 0.3333, 0.0689], ["N", 0.8333, 0.6667, 0.0689], ["N", 0.8333, 0.1667, 0.0689], ["Ga", 0.0, 0.5, 0.1106], ["Ga", 0.1667, 0.8333, 0.1106], ["Ga", 0.0, 0.0, 0.1106], ["Ga", 0.1667, 0.3333, 0.1106], ["Ga", 0.3333, 0.6667, 0.1106], ["Ga", 0.3333, 0.1667, 0.1106], ["Ga", 0.5, 0.5, 0.1106], ["Ga", 0.6667, 0.8333, 0.1106], ["Ga", 0.5, 0.0, 0.1106], ["Ga", 0.6667, 0.3333, 0.1106], ["Ga", 0.8333, 0.6667, 0.1106], ["Ga", 0.8333, 0.1667, 0.1106], ["N", 0.1667, 0.6667, 0.1242], ["N", 0.3333, 1.0, 0.1242], ["N", 0.1667, 0.1667, 0.1242], ["N", 0.3333, 0.5, 0.1242], ["N", 0.5, 0.8333, 0.1242], ["N", 0.5, 0.3333, 0.1242], ["N", 0.6667, 0.6667, 0.1242], ["N", 0.8333, 1.0, 0.1242], ["N", 0.6667, 0.1667, 0.1242], ["N", 0.8333, 0.5, 0.1242], ["N", 0.0, 0.8333, 0.1242], ["N", 1.0, 0.3333, 0.1242], ["Ga", 0.1667, 0.6667, 0.1659], ["Ga", 0.3333, 1.0, 0.1659], ["Ga", 0.1667, 0.1667, 0.1659], ["Ga", 0.3333, 0.5, 0.1659], ["Ga", 0.5, 0.8333, 0.1659], ["Ga", 0.5, 0.3333, 0.1659], ["Ga", 0.6667, 0.6667, 0.1659], ["Ga", 0.8333, 1.0, 0.1659], ["Ga", 0.6667, 0.1667, 0.1659], ["Ga", 0.8333, 0.5, 0.1659], ["Ga", 0.0, 0.8333, 0.1659], ["Ga", 1.0, 0.3333, 0.1659], ["N", 0.0, 0.5, 0.1795], ["N", 0.1667, 0.8333, 0.1795], ["N", 0.0, 0.0, 0.1795], ["N", 0.1667, 0.3333, 0.1795], ["N", 0.3333, 0.6667, 0.1795], ["N", 0.3333, 0.1667, 0.1795], ["N", 0.5, 0.5, 0.1795], ["N", 0.6667, 0.8333, 0.1795], ["N", 0.5, 0.0, 0.1795], ["N", 0.6667, 0.3333, 0.1795], ["N", 0.8333, 0.6667, 0.1795], ["N", 0.8333, 0.1667, 0.1795], ["Ga", 0.0, 0.5, 0.2212], ["Ga", 0.1667, 0.8333, 0.2212], ["Ga", 0.0, 0.0, 0.2212], ["Ga", 0.1667, 0.3333, 0.2212], ["Ga", 0.3333, 0.6667, 0.2212], ["Ga", 0.3333, 0.1667, 0.2212], ["Ga", 0.5, 0.5, 0.2212], ["Ga", 0.6667, 0.8333, 0.2212], ["Ga", 0.5, 0.0, 0.2212], ["Ga", 0.6667, 0.3333, 0.2212], ["Ga", 0.8333, 0.6667, 0.2212], ["Ga", 0.8333, 0.1667, 0.2212], ["N", 0.1667, 0.6667, 0.2348], ["N", 0.3333, 1.0, 0.2348], ["N", 0.1667, 0.1667, 0.2348], ["N", 0.3333, 0.5, 0.2348], ["N", 0.5, 0.8333, 0.2348], ["N", 0.5, 0.3333, 0.2348], ["N", 0.6667, 0.6667, 0.2348], ["N", 0.8333, 1.0, 0.2348], ["N", 0.6667, 0.1667, 0.2348], ["N", 0.8333, 0.5, 0.2348], ["N", 0.0, 0.8333, 0.2348], ["N", 1.0, 0.3333, 0.2348], ["H", 0.3333, 1.0, 0.2565], ["H", 0.1667, 0.1667, 0.2565], ["H", 0.3333, 0.5, 0.2565], ["H", 0.5, 0.8333, 0.2565], ["H", 0.6667, 0.6667, 0.2565], ["H", 0.6667, 0.1667, 0.2565], ["H", 0.8333, 0.5, 0.2565], ["H", 0.0, 0.8333, 0.2565], ["H", 1.0, 0.3333, 0.2565], ["O", 0.618, 0.5562, 0.8708], ["Ti", 0.8851, 0.0966, 0.8768], ["N", 0.9209, 0.7192, 0.8545], ["Ti", 0.0188, 0.0565, 0.7049], ["N", 0.4601, 0.465, 0.9572], ["O", 0.8395, 0.5416, 0.6863], ["N", 0.7954, 0.6882, 0.9164], ["O", 0.4421, 0.5959, 0.6857], ["O", 0.2038, 0.2515, 0.8032], ["Ti", 0.7202, 0.8533, 0.7137], ["Ti", 0.2186, 0.9241, 0.6653], ["O", 0.6948, 0.581, 0.8085], ["N", 0.3322, 0.659, 0.9596], ["N", 0.9688, 0.6881, 0.7419], ["O", 0.6574, 0.8838, 0.8172], ["O", 0.1462, 0.8059, 0.634], ["Ti", 0.1031, 0.6011, 0.7149], ["O", 0.6318, 0.2941, 0.6384], ["O", 0.2848, 0.115, 0.6364], ["O", 0.7308, 0.4358, 0.7597], ["Ti", 0.3025, 0.4432, 0.7972], ["Ca", 0.9771, 0.416, 0.8821], ["Ti", 0.3012, 0.4812, 0.9458], ["O", 0.5047, 0.979, 0.961], ["Ca", 0.3072, 0.6958, 0.8282], ["O", 0.2237, 0.1829, 0.8679], ["Ti", 0.8197, 0.8266, 0.9391], ["Ca", 0.3722, 0.9983, 0.79], ["Ti", 0.8501, 0.565, 0.9439], ["Ca", 0.1096, 0.9344, 0.8668], ["Ti", 0.2016, 0.1998, 0.6582], ["N", 0.0199, 0.47, 0.7477], ["Ca", 0.0546, 0.0945, 0.7722], ["O", 0.4685, 0.2661, 0.912], ["Ca", 0.6345, 0.1402, 0.6683], ["O", 0.6165, 0.1085, 0.8073], ["Ca", 0.7037, 0.0098, 0.7725], ["O", 0.8646, 0.9876, 0.9152], ["O", 0.0153, 0.1748, 0.6809], ["O", 0.1685, 0.042, 0.6878], ["O", 0.1595, 0.4752, 0.8045], ["O", 0.7175, 0.1658, 0.7381], ["Ti", 0.8459, 0.8482, 0.6501], ["Ti", 0.5036, 0.3259, 0.9471], ["O", 0.4335, 0.9104, 0.8471], ["O", 0.4489, 0.8256, 0.9112], ["O", 0.7051, 0.0623, 0.8714], ["O", 0.9858, 0.2421, 0.9057], ["Ca", 0.1854, 0.7202, 0.9268], ["N", 0.1766, 0.3449, 0.6374], ["O", 0.6431, 0.9223, 0.6919], ["O", 0.5109, 0.503, 0.6338], ["N", 0.097, 0.7534, 0.6873], ["O", 0.6915, 0.3962, 0.9605], ["Ca", 0.6476, 0.6157, 0.7627], ["Ca", 0.4573, 0.0115, 0.8913], ["O", 0.8471, 0.2009, 0.6398], ["Ca", 0.4148, 0.7779, 0.6787], ["O", 0.9078, 0.8626, 0.7822], ["O", 0.3719, 0.1707, 0.9653], ["O", 0.9304, 0.9913, 0.8575], ["Ca", 0.6483, 0.3246, 0.8044], ["Ti", 0.9813, 0.3228, 0.8113], ["Ti", 0.5565, 0.5141, 0.8341], ["O", 0.6908, 0.8402, 0.6356], ["O", 0.1442, 0.1993, 0.7314], ["Ca", 0.3317, 0.1597, 0.7217], ["O", 0.6612, 0.816, 0.9596], ["Ti", 0.6352, 0.268, 0.7384], ["N", 0.0706, 0.4465, 0.6914], ["Ca", 0.2776, 0.4405, 0.7157], ["Ca", 0.942, 0.2599, 0.7266], ["O", 0.14, 0.3116, 0.96], ["Ca", 0.8153, 0.8196, 0.8257], ["Ti", 0.37, 0.502, 0.6536], ["O", 0.9989, 0.9974, 0.6349], ["O", 0.2845, 0.4798, 0.9094], ["Ti", 0.6116, 0.9945, 0.8358], ["O", 0.394, 0.9708, 0.6713], ["N", 0.4695, 0.3242, 0.8317], ["O", 0.9866, 0.5438, 0.9616], ["O", 0.3785, 0.798, 0.7841], ["N", 0.8828, 0.8657, 0.6906], ["O", 0.9219, 0.1885, 0.7856], ["N", 0.3884, 0.5233, 0.7637], ["Ti", 0.9277, 0.5285, 0.7676], ["O", 0.8124, 0.4542, 0.8579], ["O", 0.3495, 0.6502, 0.6368], ["Ti", 0.8836, 0.6961, 0.7068], ["O", 0.8682, 0.0126, 0.7329], ["O", 0.5667, 0.261, 0.7035], ["O", 0.1006, 0.5987, 0.8522], ["O", 0.2336, 0.0137, 0.8246], ["O", 0.4141, 0.555, 0.8277], ["O", 0.8545, 0.7096, 0.9667], ["Ti", 0.9831, 0.637, 0.6547], ["Ti", 0.4046, 0.7055, 0.755], ["N", 0.2926, 0.6801, 0.7239], ["O", 0.1695, 0.8458, 0.9612], ["Ti", 0.4967, 0.8249, 0.946], ["O", 0.2327, 0.9153, 0.9015], ["O", 0.8866, 0.4224, 0.806], ["N", 0.3389, 0.3268, 0.6793], ["O", 0.5996, 0.8001, 0.7481], ["O", 0.9546, 0.2555, 0.8477], ["O", 0.037, 0.6888, 0.7973], ["Ti", 0.9646, 0.1539, 0.9399], ["Ca", 0.3924, 0.3834, 0.8861], ["O", 0.8394, 0.1638, 0.9608], ["Ti", 0.8042, 0.5951, 0.8806], ["Ti", 0.2791, 0.1895, 0.832], ["Ti", 0.0378, 0.8185, 0.7714], ["O", 0.9978, 0.0075, 0.9594], ["O", 0.4833, 0.188, 0.761], ["Ti", 0.9575, 0.593, 0.8341], ["Ti", 0.0192, 0.3541, 0.6551], ["Ca", 0.6049, 0.4327, 0.6693], ["N", 0.004, 0.4989, 0.6365], ["Ca", 0.2038, 0.0241, 0.9369], ["N", 0.8525, 0.6868, 0.6379], ["O", 0.9222, 0.5532, 0.909], ["O", 0.187, 0.9796, 0.7605], ["O", 0.7058, 0.6608, 0.7181]]}, "definitions": "The barrier for holes is the channel's valence edge less the insulator's, and that for electrons is the insulator's conduction edge less the channel's. By our own rule, the glass's valence edge passes over one filled level for every 20 anions, which in oxides usually puts it 0.2 to 0.7 eV under the highest, and with nitrogen can put it further. Its conduction edge passes over up to as many empty levels that are spread over fewer than ten atoms.", "run_times": ["r²SCAN and HSE06 on the channel's crystal (4 atoms): 11 s on 16 vCPUs (Intel Xeon).", "melt, quench and vibrations of the glass with PET-MAD, 6 runs (110 atoms): 2,108 to 2,234 s each on 4 vCPUs (AMD EPYC).", "r²SCAN relaxation of the glass in the DFT code, 6 runs (110 atoms): 172 to 1,082 s each on 16 vCPUs (AMD EPYC, Intel Xeon).", "levels of the glass in the DFT code, once with HSE06 and twice with dielectric-dependent PBE0, 6 runs (110 atoms): 370 to 773 s each on 16 vCPUs (AMD EPYC, Intel Xeon).", "melt and quench of the insulator on the channel with PET-MAD, 10 runs (291 atoms): 683 to 1,849 s each on 16 vCPUs (AMD EPYC, Intel Xeon).", "r²SCAN relaxation of the stack in the DFT code, 10 runs (381 atoms): 472 to 1,217 s each on 16 vCPUs (AMD EPYC, Intel Xeon)."]}